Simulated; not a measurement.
{"formula": "BiPO4", "space_group": "P2_1/m", "property": "point defect", "of": {"defect": "interstitial Li"}, "method": {"name": "r²SCAN supercell at one k-point, searched from several starting structures in PBEsol, corrected for its size, and set against HSE06's band edges", "program": "VASP 6.6.1, with our DFT code for the band edges and the permittivity, and pydefect 0.10.1 for the correction"}, "notes": ["Charges from +1 to −1 were calculated, in a supercell of 48 atoms whose images lie 9.5 Å apart. There, at one mean-value k-point, away from Γ, VASP relaxed six defect structures with PBEsol, and then, with r²SCAN, the best at each charge that the defect held. A relaxation stops, often at its first step in the second functional, once it is predicted to gain under 4 meV more in the first or 8 meV in the second, and that gain is counted. One that runs out of steps may have up to 50 meV left. The size correction (after Kumagai and Oba) uses a static permittivity of 9 to 33 by axis.", "The band edges are HSE06's, by our DFT code, 5.3 eV apart. Aligned by the mean electrostatic potential, HSE06's valence-band top lies 0.56 eV below r²SCAN's, and its conduction-band bottom 0.22 eV above r²SCAN's, whose gap is 4.51 eV with the supercell's settings. These values leave out spin–orbit coupling, which narrows the ground state's gap by 0.65 eV. Unless it is said below, a deep level stays put while those edges move, so its depth changes by that edge's shift.", "Only its likeliest places were calculated, so a lower one may have been missed. Only the nearest neighbours are listed, so longer bonds may be left out.", "The remaining notes are on the crystal's structure and ground state.", "With spin–orbit coupling a gap in r²SCAN is usually too narrow, so it needn't be nearer the real one than the gap without."], "caution": "Some of these results are doubtful; see the notes after them.", "structure": {"cell": {"a": 4.729, "b": 7.105, "c": 4.883, "beta": 96.7}, "sites": [["Bi", "2e", 0.1627, 0.25, 0.1398], ["P", "2e", 0.6933, 0.25, 0.6259], ["O", "2e", 0.3675, 0.25, 0.605], ["O", "2e", 0.7639, 0.25, 0.324], ["O", "4f", 0.1741, 0.5801, 0.2094]], "relaxed_in": "r²SCAN", "starting_structure": "a calculated one from the Materials Project"}, "values": {"stable_charges": null, "transition_levels": null, "formation_energy_with_fermi_level_at_valence_band_top_eV": null, "formation_energy_with_fermi_level_in_mid_gap_eV": null}, "ground_state": {"method": "r²SCAN", "program": "our DFT code", "energy_above_hull_meV_per_atom": 0, "magnetic_order": "none"}, "notes_on_the_results": {"notes": ["The defect's levels aren't settled, since at a charge of −1 the whole cell rearranged. Started from the same rearrangement, the perfect supercell gains nothing that matters in PBEsol, so the rearrangement is the defect's own, and reaches too far for this cell.", "The study goes on without counting those runs of the defect, so none of the numbers below is settled. That leaves no calculated state at a charge of −1, though one there may be stable. It may lie far lower, so any formation energy below may be far too high, and any charge beyond those that were calculated is a guess. As the Fermi level rises through the gap, the defect's charge goes from +1 to 0. (+1/0) lies 4.05 eV above the valence-band top and 1.24 eV below the conduction-band bottom: its electron traps itself on a single Bi (one with 6 O neighbours). That comes from the closed shell's own orbital, counted from the band edge, which avoids the self-interaction that spreads such a carrier. This level moves with that edge, so HSE06's shift is no part of its depth. A missing state could only deepen the donor level.", "At a charge of +1, it has 4 O at 1.87 to 1.98 Å. At a charge of 0 the defect has the trapped electron. 69% of its orbital is on one Bi, with 6% on one O nearby. The Bi's 6 bonds to O, of 2.28 to 2.51 Å, lengthen by between 0.01 and 0.79 Å. The Bi moves 0.29 Å relative to those neighbours.", "Formation energy, not settled: 0.52 eV with the Fermi level in mid-gap (−2.12 eV at the valence-band top and 1.93 eV at the conduction-band bottom), under the conditions of growth that favour the defect most, with a chemical potential, counted from the element at 0 K, of −2.72 eV for Li, in equilibrium with elemental Bi and solid Li₃PO₄ from the Materials Project. Where the energy is below zero, the defect would form until it had moved the Fermi level.", "At a charge of 0 the defect can capture a hole from the valence-band top, which frees 4.05 eV. Its luminescence isn't settled, since its levels aren't, so these numbers are only for information. The atoms then move, by 7.7 amu^½ Å in mass-weighted distance, and give 1.54 eV to phonons, so the emission peaks at 2.51 eV. Of that relaxation, 0.45 eV is the correction for the cell's size, mostly for the ions' polarisation beyond it. The motion and its forces are only those within the cell. By the forces that set off that motion, the phonons' mean energy is 45 meV, and so the Huang–Rhys factor is 34. That makes the band 0.62 eV wide at half its height in the cold, and 0.74 eV at 300 K. The two states' parabolas cross 1.0 eV up, which is the classical barrier to capture without light. Any error in HSE06's gap passes into these energies.", "At a charge of −1 at least one starting structure didn't settle, or rearranged the whole cell, and is left out.", "These further numbers aren't settled. A state at a charge of −1 isn't counted, since the whole cell rearranged. If it is counted, then by r²SCAN's own states, at +1, 0 and −1, without the trapped one, (+1/−1) lies 1.22 eV below the conduction-band bottom.", "The remaining notes are on the crystal's structure and ground state.", "The crystal's relaxation moved far from the starting structure.", "Without spin–orbit coupling, a wide gap in r²SCAN of an oxide of Bi is typically within about 10% of the measured edge of absorption."], "on_the_method": {"known_error": "This sort of defect wasn't checked systematically, but donors' levels deeper than 0.1 eV were 0.4 eV from measured ones on average, and anion vacancies' 0.6 eV; formation energies were 0.5 eV off for Schottky and Frenkel pairs, nearly all in halides, and a like calculation of neutral oxygen vacancies was 0.8 eV off."}}, "run_times": {"this_property": ["Our DFT code, r²SCAN single point (12 atoms, 60 k-points): 10 s on 4 vCPUs (Intel Xeon).", "Our DFT code, HSE06 single point with band energies (12 atoms, 45 k-points, bands at 8 k-points): 61 s on 16 vCPUs (AMD EPYC).", "Our DFT code, r²SCAN single point with band energies (12 atoms, 108 k-points, bands at 4 k-points): 9 s on 4 vCPUs (AMD EPYC).", "Our DFT code, r²SCAN DFPT Γ-point phonons, permittivity and Born charges with their ground state (12 atoms, 60 k-points, further k-points of its own for the field's response): 26 s on 16 vCPUs (AMD EPYC).", "pydefect, finite-size charge corrections, 16 runs: 2 to 3 s each on 4 vCPUs (AMD EPYC), summing to 38 s.", "Its runs, timed or not, include those on the perfect crystal, and any on an element, but not those behind its hull of competing phases."]}}